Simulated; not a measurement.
{"formula": "Hf3Zr2In", "space_group": "Cmmm", "property": "relaxed structure and formation energy", "method": {"name": "r²SCAN", "program": "dft", "known_error": "On alloys and other crystals with few anions or none in our tests, it missed measured formation enthalpies by 0.05 eV per atom and volumes by 1.5% on average. Its competing phases and elements may have used any of our builds. Put on one zero, their energies agreed within 0.13 meV per atom in nine of ten, but about one magnetic run in fifty ended in another state."}, "notes": ["A learned potential took the relaxation's first steps, and DFT finished it. No distortion of lower symmetry was looked for, except any that an order of spins or orbitals brings, so the crystal may be unstable against one.", "The values with spin–orbit coupling rest on a further run, with no atom moved. All the others leave it out.", "The hull is built from a list of measured and predicted phases of these elements, in the same method. Most of those were relaxed by a learned potential and then loosely by DFT, which in a few left the potential's cell as it was.", "In our tests the cohesive energies of 22 transition metals missed by 0.4 eV per atom on average, and a compound carries its elements' errors in proportion.", "The states at the Fermi level are averaged over about 0.1 eV.", "A label such as Hf1 counts that element's sites, in the structure's order.", "The formation energy is relative to hcp Hf, ω-Zr (lower in r²SCAN than its usual form) and tetragonal In.", "Our list of phases has no other structure of this formula, so none was compared."], "values": {"formation_energy_eV_per_atom": -0.115, "energy_above_hull_meV_per_atom": 59, "cohesive_energy_eV_per_atom": 5.59, "band_gap_eV": 0.0, "states_at_fermi_level_per_eV_per_atom": 1.05, "unenhanced_sommerfeld_coefficient_mJ_per_K2_per_mol_of_atoms": 2.49, "density_g_per_cm3": 10.34, "volume_Å3_per_atom": 22.29, "magnetic_order": "none", "formation_energy_with_spin_orbit_eV_per_atom": -0.117, "band_gap_with_spin_orbit_eV": 0.0, "states_at_fermi_level_with_spin_orbit_per_eV_per_atom": 1.07, "dimensions_of_bonding": 3, "is_polar": false, "nearest_neighbours_Å": {"Hf–In": 3.13, "Hf–Zr": 3.13}, "neighbours": {"Hf1": "4 In at 3.13 Å, 4 Zr at 3.16 Å and 4 Hf at 3.18 Å [cuboctahedron]", "Hf2": "6 Zr (4 at 3.13 and 2 at 3.17 Å), 2 In at 3.17 Å and 4 Hf at 3.18 Å [cuboctahedron]", "Zr": "8 Hf (4 at 3.13, 2 at 3.16 and 2 at 3.17 Å), 2 In at 3.18 Å and 2 Zr at 3.19 Å [cuboctahedron]", "In": "8 Hf (4 at 3.13 and 4 at 3.17 Å) and 4 Zr at 3.18 Å [cuboctahedron]"}, "lowest_mixture_of_other_formulas": [{"formula": "Hf", "share_of_atoms": 0.5}, {"formula": "Zr5In3", "space_group": "I4/mcm", "share_of_atoms": 0.333, "formation_energy_eV_per_atom": -0.375, "structure_is_by_analogy": true}, {"formula": "Zr3In", "space_group": "Pm-3m", "share_of_atoms": 0.167, "formation_energy_eV_per_atom": -0.298, "structure_is_from": "the Materials Project"}], "energy_above_that_mixture_meV_per_atom": 59}, "structure": {"cell": {"a": 4.441, "b": 13.658, "c": 4.41}, "sites": [["Hf", "2a", 0, 0, 0], ["Hf", "4i", 0, 0.3333, 0], ["Zr", "4j", 0, 0.1663, 0.5], ["In", "2c", 0.5, 0, 0.5]], "relaxed_in": "r²SCAN", "before_relaxation": {"source": "a calculated one from the Alexandria database", "space_group": "Cmmm", "cell": {"a": 4.444, "b": 13.657, "c": 4.424}, "sites": [["Hf", "2a", 0, 0, 0], ["Hf", "4i", 0, 0.3333, 0], ["Zr", "4j", 0, 0.1662, 0.5], ["In", "2c", 0.5, 0, 0.5]]}}, "notes_on_the_results": {"notes": ["No lower state came from starting with parallel or opposed spins."]}, "run_times": {"relaxation_and_ground_state": ["The learned potential PET-MAD, first guess at the structure, which DFT may not use (6 atoms): 16 s on 4 vCPUs (AMD EPYC).", "r²SCAN single point, 18 runs: from 7 s (6 atoms, 270 k-points, light settings) to 39 s (12 atoms, 135 k-points, spin-polarised, light settings) on 4 vCPUs, summing to 5.9 min.", "r²SCAN relaxation (6 atoms, 270 k-points, 5 steps): 26 s on 4 vCPUs (Intel Xeon).", "r²SCAN relaxation (6 atoms, 648 k-points, 5 steps): 16 s on 16 vCPUs (AMD EPYC).", "r²SCAN single point with band energies (6 atoms, 336 k-points, bands at 286 k-points): 18 s on 16 vCPUs (Intel Xeon).", "r²SCAN single point with density of states (6 atoms, 189 k-points, 1,512-point k-mesh for the density of states): 15 s on 4 vCPUs (Intel Xeon).", "r²SCAN+SOC single point with density of states (6 atoms, 189 k-points, 1,512-point k-mesh for the density of states): 29 s on 16 vCPUs (AMD EPYC).", "Together these used 44 vCPU-minutes."]}}